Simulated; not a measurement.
{"formula": "TiSn2O4", "space_group": "P4_2/mbc", "property": "point defect", "of": {"defect": "Sn on Ti's site"}, "method": {"name": "DD-RSH-CAM supercell at one k-point, with the atoms held where r²SCAN left them after a search in PBEsol, and corrected for its size", "program": "VASP 6.6.1, with our DFT code for the band gap and the permittivities, and pydefect 0.10.1 for the correction", "known_error": "This sort of defect wasn't checked systematically, but donors' levels deeper than 0.1 eV were 0.4 eV from measured ones on average, and anion vacancies' 0.2 eV."}, "notes": ["Charges from +2 to −2 were calculated, in a supercell of 56 atoms whose images lie 10.4 Å apart. There, at one mean-value k-point, away from Γ, VASP relaxed 13 defect structures with PBEsol, and then, with r²SCAN, the best at each charge that the defect held. A relaxation stops, often at its first step in the second functional, once it is predicted to gain under 4 meV more in the first or 8 meV in the second, and that gain is counted. One that runs out of steps may have up to 50 meV left. The size correction (after Kumagai and Oba) uses a static permittivity of 22 to over 200 by axis.", "An electron that might trap itself beside it wasn't sought.", "The remaining notes are on the crystal's structure and ground state.", "The gap in r²SCAN is typically 20 to 30% too narrow, by our tests."], "caution": "Some of these results are doubtful; see the notes after them.", "structure": {"cell": {"a": 8.535, "c": 5.922}, "sites": [["Ti", "4d", 0, 0.5, 0.25], ["Sn", "8h", 0.148, 0.1633, 0], ["O", "8g", 0.3366, 0.8366, 0.25], ["O", "8h", 0.0979, 0.6191, 0]], "relaxed_in": "r²SCAN", "starting_structure": "a calculated one from the Materials Project"}, "values": {"stable_charges": null, "transition_levels": null}, "ground_state": {"method": "r²SCAN", "program": "our DFT code", "energy_above_hull_meV_per_atom": 23, "magnetic_order": "none"}, "notes_on_the_results": {"notes": ["VASP then ran DD-RSH-CAM on two of the defect's structures and on the perfect cell, with the atoms held. Those are the states that were stable in r²SCAN or might become so, and the hybrid hasn't tested any other charge. The valence-band top is the perfect cell's highest level, moved by r²SCAN's step from its k-point to the true top, and the gap of 2.3 eV is DD-RSH-CAM's by our DFT code. These values leave out spin–orbit coupling, which hardly changes the ground state's gap. DD-RSH-CAM's share of exact exchange falls from 100% at short range to 15% at long range, which is the inverse of the crystal's electronic permittivity, and is half way between at 0.4 Å. Where a band edge is made of d levels whose shell isn't full, DD-RSH-CAM's gap can be far too wide: by 1 to 3 eV in the monoxides from MnO to NiO (Liu et al., 2020, J. Phys.: Condens. Matter 32, 015502). In our tests it is 0.7 eV too wide in TiO₂, whose shell is empty, and in LiCoO₂, whose cobalt has no moment, it is 6.5 eV where HSE06 gives 4.2.", "Its levels in DD-RSH-CAM aren't settled, since at a charge of +1 a carrier has a wide orbital, which in so small a cell gains up to 0.3 eV too much by exchange with itself.", "Counting from the valence-band top, the study from r²SCAN's energies, in HSE06's gap of 2.0 eV, has (+1/0) at 0.22 eV. That puts (+1/0) 1.73 eV below HSE06's conduction-band bottom. That study's energy at a charge of +1 isn't plain r²SCAN's, whose self-interaction tends to spread a carrier. The trapped hole's energy is taken from its orbital, as calculated in the same structure without that carrier. Not all of that study's levels are settled.", "These further numbers aren't settled. By DD-RSH-CAM's own states, at +1 and 0, (+1/0) lies 0.32 eV above the valence-band top. The energy of so spread a hole depends on the cell. At its one k-point, the perfect crystal's highest filled level lies 0.20 eV below the valence-band top, and the hole gains up to 0.30 eV by exchange with itself."]}, "run_times": {"this_property": ["Our DFT code, r²SCAN DFPT permittivity and Born charges with their ground state (28 atoms, 54 k-points, further k-points of its own for the field's response): 76 s on 16 vCPUs (AMD EPYC).", "Our DFT code, RPA@r²SCAN dielectric matrix at one q-point with its ground state (28 atoms, 2 k-points, 1,799 empty bands, 150 eV screening cutoff): 79 s on 16 vCPUs (AMD EPYC).", "Our DFT code, DD-RSH-CAM single point (28 atoms, 54 k-points): 3.9 min on 16 vCPUs (AMD EPYC).", "Our DFT code, DD-RSH-CAM's screened stand-in single point with band energies (28 atoms, 54 k-points, bands at 1 k-point): 4.3 min on 16 vCPUs (AMD EPYC).", "Our DFT code, r²SCAN single point (28 atoms, 24 k-points): 16 s on 4 vCPUs (Intel Xeon 6975P-C).", "Our DFT code, HSE06 single point with band energies (28 atoms, 54 k-points, bands at 1 k-point): 4.2 min on 16 vCPUs (AMD EPYC).", "Our DFT code, r²SCAN single point with band energies (28 atoms, 54 k-points, bands at 4 k-points): 20 s on 4 vCPUs (AMD EPYC).", "Our DFT code, r²SCAN DFPT Γ-point phonons, permittivity and Born charges with their ground state (28 atoms, 54 k-points, further k-points of its own for the field's response): 3.7 min on 16 vCPUs (AMD EPYC).", "Our DFT code, r²SCAN DFPT Γ-point phonons with their ground state (28 atoms, 192 k-points): 12 min on 16 vCPUs (Intel Xeon).", "pydefect, finite-size charge corrections, 15 runs: 2 to 4 s each on 4 vCPUs (AMD EPYC), summing to 43 s.", "Its runs, timed or not, include those on the perfect crystal, and the semilocal search for the defect's structures."]}}